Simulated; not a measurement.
{"formula": "La3Cu2Zn9", "space_group": "Immm", "property": "orbital make-up of the electronic states", "method": {"name": "r²SCAN, with Löwdin's projections of the states", "program": "our DFT code", "known_error": "In our tests on 61 crystals, our DFT code and VASP agreed within 0.05 eV on a centre and 1 point on a share nine times in ten, but another choice of orbitals often changes a share by 10 to 60% of itself, and typically moves a centre by 0.1 eV, or by 0.3 for an early metal's d and 0.7 for a metal's p."}, "notes": ["Our DFT code projects the states on free atoms' orbitals, made orthogonal by Löwdin's method, and our own script averages over energy, so counts and shares are approximate.", "A shell's centre is the mean energy of the middle 80% of its filled states, over all its element's atoms, and its marks are the means around their 10% and 90% points. Its count includes its share of the bonds, so a formally empty shell has one too.", "In our tests against measurement (in arXiv:1505.05245 and arXiv:2007.11150), r²SCAN put the d states of Zn and Cd 1.6 to 3.2 eV too high.", "Energies are from the Fermi level, and states are counted down to −12 eV, or −17 for La 5d and Zn 3d. A shell may have gaps between its marks, so its centre is a mean and needn't be a level. Weight in a distant band can pull a mark far out, and the centre too.", "Densities of states are of both spins, and are converged to about 5%, except beside narrow peaks and in dips. Those at the Fermi level are averaged over about 0.1 eV, so beside a steep edge they take in its tail.", "The d shell of La is wide enough to take in part of the neighbours' states, so its weight in the filled states and at the Fermi level can be too high.", "The f shell of La is empty in the free atom, so its count is mixed in from other states, and its weight in the filled states and at the Fermi level depends much on the projection."], "caution": "Some of these results are doubtful; see the notes after them.", "values": {"filled_shells": {"La 5d": {"electrons_per_atom": 3.1, "centre_eV": -2.16, "lower_mark_eV": -6.0, "upper_mark_eV": -0.3}, "La 4f": {"electrons_per_atom": 0.2, "centre_eV": -1.45, "lower_mark_eV": -5.2, "upper_mark_eV": -0.2}, "Cu 3d": {"electrons_per_atom": 9.8, "centre_eV": -2.96, "lower_mark_eV": -3.6, "upper_mark_eV": -2.4}, "Zn 3d": {"electrons_per_atom": 10.0, "centre_eV": -7.42, "lower_mark_eV": -7.8, "upper_mark_eV": -7.0}}, "states_at_the_fermi_level_per_eV_per_atom": 0.53, "mean_states_per_eV_per_atom_in_ranges_from_the_fermi_level": {"−1.5 to 0 eV": 0.48, "−0.3 to 0 eV": 0.52, "0 to 0.3 eV": 0.53, "0 to 1.5 eV": 0.44}, "shares_at_the_fermi_level_percent": {"La 5d": 52, "La 4f": 4, "Cu 3d": 2, "Zn 3d": 1, "the rest": 41}, "states_at_the_fermi_level_per_eV_per_atom_of_its_element": {"La 5d": 1.27, "La 4f": 0.11, "Cu 3d": 0.084, "Zn 3d": 0.01}}, "structure": {"cell": {"a": 4.445, "b": 8.984, "c": 13.141}, "sites": [["La", "2a", 0, 0, 0], ["La", "4i", 0, 0, 0.3004], ["Cu", "4h", 0, 0.1906, 0.5], ["Zn", "2d", 0.5, 0, 0.5], ["Zn", "8l", 0, 0.2852, 0.1285], ["Zn", "8l", 0, 0.3552, 0.3419]], "relaxed_in": "r²SCAN", "starting_structure": "a calculated one from the Alexandria database"}, "ground_state": {"method": "r²SCAN", "program": "our DFT code", "energy_above_hull_meV_per_atom": 45, "magnetic_order": "none"}, "notes_on_the_results": {"notes": ["Within 1.5 eV of the Fermi level the density of states, per eV and atom and averaged over about 0.1 eV, is highest (0.61) at +0.45 eV. Within 1.5 eV of the Fermi level it is lowest (0.32) at +1.45 eV.", "The rest of the states lies in shells that aren't named, such as most elements' outer s, or in no orbital, as between the atoms. At the Fermi level it is so large that the named shells are a poor description. Most metals' empty p shells aren't projected on, so their neighbours' counts and shares take in part of that weight."]}, "run_times": {"this_property": ["Our DFT code, r²SCAN single point with density of states (14 atoms, 9×9×9 k-mesh, 17×17×17 k-mesh for the density of states): 2.3 min on 16 vCPUs (AMD EPYC)."]}}